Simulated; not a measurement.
{"formula": "C14H15N3", "space_group": "P-1", "property": "band gap", "method": {"name": "HSE06, without phonons or spin–orbit coupling, but for the values that name the coupling", "program": "dft", "known_error": ""}, "notes": ["Coordinates of k are in the reciprocal axes of the conventional cell."], "caution": "The crystal's structure or ground state is in some doubt; see the notes after the results.", "structure": {"cell": {"a": 8.031, "b": 9.063, "c": 9.695, "alpha": 63.62, "beta": 65.31, "gamma": 76.9}, "sites": [["C", "2i", 0.001, 0.0972, 0.1749], ["C", "2i", 0.0454, 0.4293, 0.7227], ["C", "2i", 0.0813, 0.6115, 0.6174], ["C", "2i", 0.1569, -0.0002, 0.2061], ["C", "2i", 0.1999, 0.0098, 0.3295], ["C", "2i", 0.2561, 0.9097, 0.1128], ["C", "2i", 0.2612, 0.3978, 0.906], ["C", "2i", 0.2723, 0.2382, 0.6035], ["C", "2i", 0.3149, 0.3111, 0.8018], ["C", "2i", 0.3596, 0.3769, 1.0019], ["C", "2i", 0.4209, 0.8066, 0.1125], ["C", "2i", 0.4127, 0.3318, 0.4351], ["C", "2i", 0.4828, 0.7257, 0.0039], ["C", "2i", 0.479, 0.2127, 0.7911], ["H", "2i", 0.0484, 0.3158, 0.3761], ["H", "2i", -0.0353, 0.3876, 0.6808], ["H", "2i", -0.0375, 0.41, 0.8516], ["H", "2i", 0.1563, 0.6594, 0.6589], ["H", "2i", 0.162, 0.632, 0.4881], ["H", "2i", 0.1417, 0.4819, 0.912], ["H", "2i", 0.1513, 0.221, 0.5893], ["H", "2i", 0.2008, 0.9167, 0.025], ["H", "2i", 0.3132, 0.4433, 0.0819], ["H", "2i", 0.3273, 0.1139, 0.6604], ["H", "2i", 0.3526, 0.4476, 0.3666], ["H", "2i", 0.406, 0.7428, 0.9284], ["H", "2i", 0.4722, 0.8503, 0.2913], ["H", "2i", 0.4719, 0.6384, 0.5518], ["H", "2i", 0.466, 0.2567, 0.362], ["N", "2i", 0.1239, 0.8229, 0.8549], ["N", "2i", 0.2321, 0.0191, 0.4311], ["N", "2i", 0.2097, 0.3202, 0.7178]], "relaxed_in": "r²SCAN+rVV10", "starting_structure": "a measured one from the Crystallography Open Database"}, "values": {"band_gap_eV": 1.92, "gap_type": "indirect", "valence_top_at": "zone-boundary point k = (0.5, 0.5, 0.5)", "conduction_bottom_at": "zone-boundary point k = (0, 0.5, 0)", "least_direct_gap_eV": 1.98, "least_direct_gap_at": "zone-boundary point k = (0.5, 0.5, 0.5)", "band_gap_with_spin_orbit_eV": 1.92}, "ground_state": {"method": "r²SCAN+rVV10", "program": "dft", "energy_above_hull_meV_per_atom": 217, "band_gap_eV": 1.23, "magnetic_order": "none"}, "notes_on_the_results": {"notes": ["Spin–orbit coupling doesn't change the gap in r²SCAN on this structure, and so is taken not to change HSE06's.", "The remaining notes are on the crystal's structure and ground state.", "Its volume ends 10% smaller and its cell's a ends 8% shorter than in the measured structure from which it began. The calculation leaves out thermal and zero-point expansion."]}, "run_times": {"this_property": ["HSE06 single point with band energies (64 atoms, 3×3×3 k-mesh, bands at 7 k-points): 40 s on 32 vCPUs (Intel Xeon).", "r²SCAN single point, 2 runs (64 atoms): 9 s (18 k-points) and 60 s (80 k-points) on 16 vCPUs (Intel Xeon).", "r²SCAN single point with band energies, 3 runs (64 atoms, 18 k-points): from 14 s (bands at 15 k-points) to 31 s (bands at 59 k-points) on 16 vCPUs (Intel Xeon), summing to 63 s.", "r²SCAN+SOC single point with band energies (64 atoms, 18 k-points, with a search for the band edges over many further k-points): 17 s on 16 vCPUs (Intel Xeon).", "Together these used 61 vCPU-minutes.", "Of these, the runs added for a study of the band edges with spin–orbit coupling (methods run: r²SCAN, r²SCAN+SOC) used 40 vCPU-minutes.", "A calculation may also rest on runs that weren't added for it."]}}